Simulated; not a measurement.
{"formula": "Zr3Au2Al", "space_group": "Fd-3m", "property": "optical response and colour of a metal", "method": {"name": "r²SCAN", "program": "dft", "known_error": "In our tests on 21 metals, its reflectance near 633 nm missed the measured one by 4 percentage points in the median, but by 19 to 28 in copper, TiN and AuAl₂, and in an earlier test by 38 in VN."}, "notes": ["The spectrum is that of independent particles, without local fields or spin–orbit coupling. The free electrons' damping isn't calculated, but taken as 0.1 eV. The transitions between bands are smeared by 0.1 eV, and their lifetimes, which would smooth peaks and dips, are left out.", "A reflectance is a flat surface's at normal incidence, and the colour is that of its mirror reflection in daylight. They and ε are means over polarisations. The film is free-standing and has that mean ε, and the sunlight is AM1.5G. The sphere is far smaller than the wavelength, and a value for a range is a mean over photon energy.", "r²SCAN puts the filled d bands of Au too high, so any transitions from them begin too low, in a true metal by some tenths of an eV.", "The lowest plasmon is taken as the first energy at which ε₁ rises through zero with an ε₂ under 2, or under 5 if that zero is sharp. The strongest peak of energy loss can lie far higher. Over 8 eV ε₁ often grazes zero, so the plasmon can be many eV wide, and another zero could have counted. Its energy hasn't been tested against measurement."], "values": {"unscreened_plasma_energy_of_free_electrons_eV": 1.85, "lowest_plasmon_eV": 15.11, "interband_onset_eV": null, "reflectance_percent": {"450 nm": 45, "550 nm": 53, "633 nm": 59, "650 nm": 59}, "permittivity_at_633_nm": {"ε1": -5.1, "ε2": 21}, "interband_ε2": {"0.5 eV": 87, "0.75 eV": 56, "1 eV": 36, "1.25 eV": 31, "1.5 eV": 26, "2 eV": 19, "3 eV": 11, "5 eV": 9.6}, "plasmonic_quality_−ε1/ε2_at_633_nm": 0.25, "colour_CIELAB": {"L*": 78, "a*": 2, "b*": 9, "C*": 9}, "sunlight_absorbed_by_an_opaque_piece_percent": 42, "daylight_through_a_10_nm_film_percent": 28, "absorption_of_a_small_sphere_in_water_um2_per_um3": {"400 to 700 nm": 19, "700 to 1350 nm": 5.1}, "mean_interband_ε2_from_800_to_2500_nm": 44}, "structure": {"origin_choice": 2, "cell": {"a": 12.363}, "sites": [["Zr", "48f", 0.4271, 0.125, 0.125], ["Au", "32e", 0.2126, 0.2126, 0.2126], ["Al", "16c", 0, 0, 0]], "relaxed_in": "r²SCAN", "starting_structure": "a calculated one from the Materials Project"}, "ground_state": {"method": "r²SCAN", "program": "dft", "energy_above_hull_meV_per_atom": 70, "magnetic_order": "none"}, "notes_on_the_results": {"notes": ["The DFT code found the electrons' ground state again for the spectrum, with its own PAW datasets, at the structure that an earlier build had relaxed. The spectrum's ε₁ includes, at each photon energy, the part from the empty bands above those that are summed, and from the atoms' cores where their datasets allow that.", "The mean ε₁ first rises through zero at 2.83 eV, but with an ε₂ of 10 that is too damped to count as a plasmon. The lowest zero that is sharp, or has little loss, is the plasmon at 15.11 eV.", "Up to 8 eV, the mean ε₂ of the transitions between bands has a local peak of 11 at 5.2 eV. It is already over 1 at 0.3 eV, the lowest energy that is looked at, so no onset is given. A clear window, in which it stays under 1 just above the plasmon, is looked for only where the plasmon lies under 5 eV.", "Between 0.5 and 5 eV, a small sphere of it in water absorbs with its most prominent peak at 4.58 eV, where its cross-section for each volume is 47 μm² per μm³ and ε is 0.85 + 8.1i. The sphere's plasmon needs ε₁ near −3.5 and a small ε₂."]}, "run_times": {"this_property": ["r²SCAN single point with independent-particle optics (24 atoms, 5×5×5 k-mesh, 197 empty bands, k·p interpolation between the k-points): 29 s on 16 vCPUs (Intel Xeon)."]}}